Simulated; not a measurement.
{"material": "amorphous Zr₂Al₂O₇", "defect": "In in place of Al", "method": "These results are calculated by density functional theory, in the hybrid HSE06 unless a key names another functional. The film is modelled by 6 periodic cells, with no surface, which were chosen from 8 for a low energy and a wide gap. First the learned potential PET-MAD-S 1.6 quenched them from the melt at about 60 K/ps, with springs to keep hot anions from pairing. r²SCAN then aged each by keeping whichever of over 100 local disturbances lowered it, and r²SCAN+rVV10 relaxed it to zero stress. Plain r²SCAN then relaxed its atoms once more. Each site is a random Al atom of a cell. The film only relaxes about the defect, and isn't melted or annealed with it, so an impurity that was there during growth may be bonded otherwise. Our plane-wave PAW DFT code relaxed each charge at fixed volume and spin, first in r²SCAN (500 eV) from distorted starts and from the neighbouring charges' structures, and then in HSE06 (450 eV) from the best of those, at Γ. Spin–orbit coupling and zero-point motion are left out. Charged cells have Kumagai and Oba's correction, and vertical levels that of Gake et al., both in our own code, with the film's dielectric constants from perturbation theory in r²SCAN, at Γ in one to three of its cells.", "known_error": "In our tests, mostly on vacancies, H and main-group guests in oxides and nitrides, a site's thermodynamic level in HSE06 moved by 0.05 eV in VASP at the same structures (root mean square), by 0.2 in a cell four times as large, and by 0.2 with 60% more starts, which moved a mean of six sites by 0.1. Most hardly moved, and a few by 1 eV or more. Those starts moved HSE06's vertical levels by 0.4 eV, and formation energies in both HSE06 and r²SCAN by 0.2, apart from two sites in Si₃N₄. Where we compared them, HSE06's gaps of such cells lay from about 1.5 eV under measured ones (SiO₂ and AlN) to about 1 over (Nb₂O₅), so whether a level near an edge is in a real film's gap isn't settled.", "check_against_measurements": "In HSE06, eleven vertical levels in amorphous oxides were 0.9 eV from measured absorption, photoemission and detrapping energies (root mean square), which misses our bar of 0.6, though an absorption also has the attraction that these leave out. The error in a change was 1.2 eV, against 2.1 for predicting none. HSE06's thermodynamic levels in two silicate glasses failed against redox potentials in melts: under 80% of pairs were in order, and changes were worse than predicting none. A melt compensates each charge and these cells don't, and the errors follow the defect's charge, by about 1 eV for each unit.", "definitions": "A level is the Fermi level at which two relaxed charges are equal in energy, whatever barrier lies between them. A vertical level keeps the atoms of its first charge, and has no attraction between electron and hole. Each method's edges are its own highest filled and lowest empty levels of the same cell with nothing added. They can be tail states, and they and the film's own traps can lie on the miscoordinated atoms that a fast quench leaves. U is the level at which a charge gains an electron less that at which it loses one. It is given only at sites where every carrier is on or beside the defect, and the spin on the In changes in both steps with no bond between anions made or broken, so its mean needn't be the difference of the mean levels. A carrier counts as spread if under about half of it lies in a sphere of 15 atoms' volume. So small a cell can't hold a shallow, hydrogen-like state. A state with no unpaired electron is spin-restricted. Each method has its own state of each charge, which is the lowest that it found, except that one with a spread carrier has to be 0.7 eV lower to count, and one with a carrier trapped elsewhere 0.5 eV. Charges that weren't tried can be lower, as the film itself can trap further carriers. A bond is any contact within 0.45 Å of the covalent radii's sum that no third atom bridges at over 80°. Formation energies have the Fermi level at the method's own valence edge, and exchange atoms with tetragonal In and fcc Al. They leave out what the glass itself gained, where undoing the defect shows a gain. If the In held all the change, its formal valence would be the charge plus 3. An atom's spin or share is that in its Voronoi cell.", "charges_tried": ["+1", "0", "−1", "−2"], "site": "5 of 6", "place_angstrom": [2.2, 9.69, 9.17], "bonds_of_the_Al_that_was_there_in_r2scan": "O at 1.77, O at 1.77, O at 1.88, O at 1.92, O at 2.00 Å", "the_host_cells_atoms_by_number_of_bonds_in_r2scan": {"Al": {"4": 6, "5": 8, "6": 6}, "O": {"2": 1, "3": 45, "4": 22, "5": 2}, "Zr": {"5": 1, "6": 5, "7": 12, "8": 2}}, "structure_before_relaxing_made_from_the_r2scan_host": {"lattice_angstrom": [[10.869, -0.009, 0.049], [-0.009, 10.993, -0.006], [0.049, -0.006, 10.431]], "positions_angstrom": {"Al1": [4.54, 2.2, 2.85], "Al2": [7.23, 6.58, 1.4], "Al3": [8.77, 4.85, 7.53], "Al4": [7.01, 7.08, 8.87], "Al5": [2.07, 6.8, 0.19], "Al6": [7.71, 7.57, 6.02], "Al7": [2.4, 2.73, 5.15], "Al8": [10.61, 6.17, 1.85], "Al9": [3.78, 3.19, 8.09], "Al10": [0.81, 1.35, 6.95], "Al11": [6.32, 4.21, 2.94], "Al12": [1.89, 7.08, 7.37], "Al13": [0.9, 4.27, 7.18], "Al14": [6.48, 4.08, 9.86], "Al15": [10.73, 0.27, 9.33], "Al16": [2.63, 1.6, 0.32], "Al17": [9.0, 5.16, 4.29], "Al18": [6.86, 0.26, 3.56], "Al19": [4.09, 6.06, 8.89], "O20": [10.3, 10.08, 3.22], "O21": [1.22, 5.75, 6.29], "O22": [7.69, 0.36, 1.95], "O23": [5.91, 7.18, 5.48], "O24": [10.47, 1.78, 8.33], "O25": [1.42, 1.98, 3.73], "O26": [4.53, 3.98, 2.56], "O27": [4.63, 10.39, 7.67], "O28": [9.18, 8.86, 5.87], "O29": [0.25, 7.78, 7.9], "O30": [10.21, 2.39, 2.43], "O31": [8.55, 1.32, 4.14], "O32": [1.42, 8.1, 5.55], "O33": [4.32, 8.1, 2.23], "O34": [5.29, 10.44, 3.0], "O35": [7.63, 3.9, 8.44], "O36": [5.32, 7.36, 8.68], "O37": [1.88, 6.07, 2.02], "O38": [0.51, 9.73, 10.02], "O39": [10.82, 4.63, 1.04], "O40": [3.54, 6.63, 4.18], "O41": [6.42, 0.64, 5.35], "O42": [9.19, 2.91, 10.43], "O43": [3.74, 6.48, 6.97], "O44": [0.26, 7.19, 0.34], "O45": [8.87, 6.48, 2.0], "O46": [2.47, 8.55, 0.35], "O47": [7.41, 9.53, 4.18], "O48": [6.85, 8.86, 7.02], "O49": [2.08, 10.28, 2.38], "O50": [0.95, 1.31, 10.34], "O51": [6.52, 2.17, 9.91], "O52": [3.2, 10.86, 10.04], "O53": [3.78, 2.18, 9.52], "O54": [10.35, 4.6, 8.26], "O55": [3.42, 3.81, 6.41], "O56": [3.84, 1.22, 1.6], "O57": [3.95, 1.98, 4.45], "O58": [6.32, 2.14, 3.16], "O59": [8.75, 4.31, 5.85], "O60": [2.49, 1.23, 6.31], "O61": [0.74, 2.95, 6.05], "O62": [5.01, 1.94, 7.36], "O63": [8.09, 3.92, 3.42], "O64": [10.67, 5.2, 3.64], "O65": [2.02, 3.2, 0.94], "O66": [2.32, 4.39, 4.16], "O67": [6.96, 5.92, 10.2], "O68": [0.12, 7.64, 2.97], "O69": [9.61, 9.98, 8.11], "O70": [7.2, 0.06, 8.56], "O71": [9.12, 0.4, 10.19], "O72": [4.91, 4.48, 8.81], "O73": [3.83, 6.16, 0.27], "O74": [8.26, 1.65, 6.8], "O75": [1.89, 3.52, 8.45], "O76": [9.44, 9.06, 1.13], "O77": [2.25, 6.23, 8.94], "O78": [1.17, 10.76, 7.96], "O79": [8.04, 6.51, 7.5], "O80": [5.61, 10.26, 0.19], "O81": [6.89, 3.91, 1.23], "O82": [6.0, 4.2, 4.88], "O83": [10.73, 0.31, 5.83], "O84": [6.07, 6.02, 2.65], "O85": [2.76, 8.61, 7.89], "O86": [4.41, 9.47, 5.24], "O87": [7.09, 8.33, 1.95], "O88": [8.47, 6.82, 4.56], "O89": [7.97, 8.31, 9.63], "Zr90": [5.14, 0.71, 9.17], "Zr91": [10.55, 0.92, 3.88], "Zr92": [4.37, 0.57, 5.95], "Zr93": [3.9, 10.02, 1.46], "Zr94": [7.96, 10.5, 6.7], "Zr95": [8.28, 1.89, 8.83], "Zr96": [4.37, 5.26, 5.45], "Zr97": [0.68, 9.19, 1.63], "Zr98": [0.15, 9.37, 6.51], "Zr99": [9.99, 8.29, 9.5], "Zr100": [1.05, 3.66, 2.59], "Zr101": [7.61, 10.09, 0.36], "Zr102": [0.35, 3.29, 9.92], "Zr103": [8.88, 8.44, 3.13], "Zr104": [4.71, 8.46, 6.99], "Zr105": [7.42, 2.65, 5.23], "Zr106": [8.27, 2.4, 1.75], "Zr107": [3.98, 5.94, 2.19], "Zr108": [5.53, 8.5, 3.76], "Zr109": [1.43, 6.46, 4.34], "In110": [2.2, 9.69, 9.17]}}, "gap_in_hse06_ev": 4.98, "gap_in_r2scan_ev": 3.8, "levels": [{"charges": "+1/0", "above_valence_edge_in_hse06_ev": 0.8, "below_conduction_edge_in_hse06_ev": 4.17, "above_valence_edge_in_r2scan_ev": 0.16, "notes_on_hse06": ["Here a carrier lies mainly on the film's atoms beyond the defect's first neighbours at charge +1, in a trap that the film has anyway or that the defect made."]}, {"charges": "0/−1", "above_valence_edge_in_hse06_ev": 4.75, "below_conduction_edge_in_hse06_ev": 0.22, "above_valence_edge_in_r2scan_ev": 3.89}, {"charges": "−1/−2", "above_valence_edge_in_hse06_ev": 3.82, "below_conduction_edge_in_hse06_ev": 1.15, "above_valence_edge_in_r2scan_ev": 3.12}, {"charges": "0/−2", "above_valence_edge_in_hse06_ev": 4.29, "below_conduction_edge_in_hse06_ev": 0.69, "above_valence_edge_in_r2scan_ev": 3.51}], "vertical_levels": [{"from_charge": "−1", "to_charge": "0", "above_valence_edge_in_hse06_ev": 3.17, "below_conduction_edge_in_hse06_ev": 1.81}, {"from_charge": "−1", "to_charge": "−2", "above_valence_edge_in_hse06_ev": 5.43, "below_conduction_edge_in_hse06_ev": -0.45, "notes_on_hse06": ["Here it lies within the conduction band."]}, {"from_charge": "−2", "to_charge": "−1", "above_valence_edge_in_hse06_ev": 2.26, "below_conduction_edge_in_hse06_ev": 2.72}], "u_by_charge_in_hse06_ev": {"−1": -0.93}, "states_in_hse06": [{"charge": "+1", "unpaired_electrons": 1, "carriers": "some trapped elsewhere in the film", "lowest_of_the_charges_tried_at_fermi_levels": "below 0.80 eV", "formation_energy_in_r2scan_ev": 3.86, "correction_included_in_hse06_ev": 0.24, "bonds_of_the_added_In": "O at 2.00, O at 2.03, O at 2.14, O at 2.25, O at 2.27, O at 2.34 Å", "atoms_with_most_spin": [{"atom": "O71", "spin": 0.53, "from_the_added_atom_angstrom": 4.6, "bonds": "Al at 1.84, Zr at 2.16, Zr at 2.27 Å"}, {"atom": "O69", "spin": 0.41, "from_the_added_atom_angstrom": 4.0, "bonds": "Al at 2.20, Zr at 2.23, Zr at 2.29, Zr at 2.33 Å"}], "other_minima": [{"uncorrected_energy_over_this_in_hse06_ev": 0.37, "unpaired_electrons": 1}, {"uncorrected_energy_over_this_in_hse06_ev": 0.66, "unpaired_electrons": 1}], "unpaired_electrons_tried_in_either_method": [1], "starts": {"HSE06": 3, "r²SCAN": 9}, "largest_force_ev_per_angstrom": 0.023, "relaxed_positions_of_atoms_that_moved_over_0.15_angstrom": {"Al12": [1.72, 6.99, 7.41], "O22": [7.78, 0.46, 1.86], "O23": [6.05, 7.34, 5.34], "O26": [4.52, 4.08, 2.69], "O27": [4.42, 10.29, 7.75], "O32": [1.07, 8.12, 5.26], "O42": [9.21, 2.66, 10.47], "O43": [4.06, 6.24, 6.92], "O47": [7.54, 9.65, 4.12], "O52": [3.31, 10.93, 10.23], "O55": [3.26, 3.68, 6.48], "O60": [2.39, 1.09, 6.21], "O70": [7.08, 0.17, 8.39], "O71": [9.12, 0.13, 9.94], "O78": [1.06, 10.74, 7.85], "O85": [2.71, 8.43, 7.31], "Zr96": [4.17, 5.0, 5.36], "Zr101": [7.54, 9.96, 0.51], "Zr104": [4.78, 8.3, 6.82], "Zr108": [5.69, 8.6, 3.74], "In110": [2.51, 9.62, 8.94]}}, {"charge": "0", "unpaired_electrons": 0, "lowest_of_the_charges_tried_at_fermi_levels": "above 0.80 eV and below 4.29 eV", "formation_energy_in_r2scan_ev": 4.02, "bonds_of_the_added_In": "O at 2.00, O at 2.02, O at 2.12, O at 2.24, O at 2.27, O at 2.40 Å", "unpaired_electrons_tried_in_either_method": [0], "starts": {"HSE06": 1, "r²SCAN": 8}, "largest_force_ev_per_angstrom": 0.039, "relaxed_positions_of_atoms_that_moved_over_0.15_angstrom": {"Al12": [1.76, 7.0, 7.35], "O23": [6.05, 7.35, 5.34], "O26": [4.51, 4.09, 2.72], "O27": [4.46, 10.3, 7.76], "O32": [1.13, 8.06, 5.33], "O43": [4.06, 6.24, 6.9], "O47": [7.5, 9.67, 4.12], "O52": [3.31, 10.94, 10.22], "O55": [3.27, 3.67, 6.49], "O56": [3.81, 1.3, 1.74], "O60": [2.4, 1.08, 6.23], "O78": [1.03, 10.75, 7.86], "O85": [2.76, 8.44, 7.34], "Zr96": [4.17, 4.98, 5.34], "Zr104": [4.8, 8.3, 6.82], "Zr107": [4.04, 6.08, 2.19], "Zr108": [5.7, 8.61, 3.73], "In110": [2.48, 9.64, 8.94]}}, {"charge": "−1", "unpaired_electrons": 1, "carriers": "on or beside the defect", "formation_energy_in_r2scan_ev": 7.91, "correction_included_in_hse06_ev": -0.06, "bonds_of_the_added_In": "O at 2.07, O at 2.17, O at 2.23, O at 2.34, O at 2.39 Å", "atoms_with_most_spin": [{"atom": "In110", "spin": 0.44}, {"atom": "O85", "spin": 0.12, "from_the_added_atom_angstrom": 2.2, "bonds": "Al at 1.75, Zr at 2.08, In at 2.23, Zr at 2.81 Å"}], "other_minima": [{"uncorrected_energy_over_this_in_hse06_ev": -0.24, "unpaired_electrons": 1, "carriers": "some trapped elsewhere in the film"}], "unpaired_electrons_tried_in_either_method": [1], "starts": {"HSE06": 2, "r²SCAN": 13}, "largest_force_ev_per_angstrom": 0.017, "relaxed_positions_of_atoms_that_moved_over_0.15_angstrom": {"Al12": [1.75, 7.01, 7.38], "O23": [6.07, 7.36, 5.32], "O26": [4.51, 4.11, 2.72], "O27": [4.47, 10.29, 7.73], "O32": [0.9, 8.1, 5.14], "O33": [4.45, 8.17, 2.32], "O37": [1.9, 5.92, 2.03], "O43": [4.13, 6.18, 6.92], "O44": [0.27, 7.07, 0.17], "O46": [2.43, 8.42, 0.86], "O47": [7.54, 9.68, 4.08], "O49": [2.04, 10.46, 2.4], "O52": [3.3, 10.88, 10.24], "O55": [3.28, 3.66, 6.49], "O60": [2.42, 1.09, 6.22], "O68": [0.13, 7.59, 2.76], "O77": [2.37, 6.35, 8.88], "O85": [2.7, 8.41, 6.94], "O86": [4.59, 9.56, 5.22], "Zr93": [3.88, 10.1, 1.61], "Zr96": [4.16, 4.97, 5.33], "Zr104": [4.77, 8.26, 6.77], "Zr107": [4.03, 6.12, 2.21], "Zr108": [5.75, 8.65, 3.73], "In110": [2.55, 9.54, 8.85]}}, {"charge": "−2", "unpaired_electrons": 0, "carriers": "on or beside the defect", "lowest_of_the_charges_tried_at_fermi_levels": "above 4.29 eV", "formation_energy_in_r2scan_ev": 11.03, "correction_included_in_hse06_ev": 0.05, "bonds_of_the_added_In": "O at 2.13, O at 2.21, O at 2.29, O at 2.33, O at 2.49, Al at 2.64 Å", "other_minima": [{"uncorrected_energy_over_this_in_hse06_ev": 0.75, "unpaired_electrons": 2, "carriers": "some trapped elsewhere in the film"}], "unpaired_electrons_tried_in_either_method": [0, 2], "starts": {"HSE06": 2, "r²SCAN": 21}, "largest_force_ev_per_angstrom": 0.034, "relaxed_positions_of_atoms_that_moved_over_0.15_angstrom": {"Al1": [4.53, 2.37, 2.94], "Al4": [7.02, 7.23, 8.77], "Al5": [2.2, 7.23, -0.25], "Al8": [10.69, 6.21, 1.61], "Al11": [6.29, 4.37, 2.92], "Al12": [1.74, 7.05, 7.27], "Al13": [1.05, 4.25, 7.21], "Al18": [6.92, 0.42, 3.55], "Al19": [4.2, 6.01, 8.75], "O22": [7.75, 0.52, 1.91], "O23": [6.13, 7.39, 5.27], "O26": [4.47, 4.18, 2.73], "O27": [4.45, 10.28, 7.74], "O32": [0.85, 8.09, 5.14], "O33": [4.53, 8.25, 2.28], "O34": [5.38, 10.6, 3.01], "O37": [1.83, 5.77, 2.22], "O43": [4.26, 6.14, 6.82], "O44": [0.36, 7.11, 0.07], "O46": [2.41, 8.26, 1.23], "O47": [7.57, 9.73, 4.06], "O49": [2.04, 10.56, 2.39], "O52": [3.31, 10.88, 10.27], "O55": [3.26, 3.69, 6.53], "O56": [3.87, 1.37, 1.73], "O60": [2.42, 1.07, 6.22], "O66": [2.3, 4.25, 4.28], "O68": [0.12, 7.57, 2.76], "O71": [9.14, 0.27, 10.1], "O73": [3.76, 6.29, 0.14], "O77": [2.38, 6.2, 8.66], "O84": [6.05, 6.12, 2.51], "O85": [2.76, 8.37, 6.79], "O86": [4.66, 9.58, 5.2], "Zr93": [3.89, 10.16, 1.65], "Zr96": [4.13, 4.93, 5.23], "Zr104": [4.79, 8.22, 6.72], "Zr107": [3.87, 6.28, 2.1], "Zr108": [5.81, 8.67, 3.7], "In110": [2.62, 9.46, 8.84]}}]}